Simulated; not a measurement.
{"formula": "Ba3TeO4Cl2", "space_group": "Amm2", "property": "Bader charges", "method": {"name": "r²SCAN, with Bader's analysis of the density", "program": "our DFT code", "known_error": "In our tests on over 100 crystals, our DFT code's and VASP's mean charges of an element differed by 0.01 e in the median, and by about 0.3 e at most, in perchlorates, where our DFT code's match a calculation with all the electrons."}, "notes": ["Sites are numbered by element in the order of the structure's list, and are given only where an element's atoms differ by 0.05 e or more.", "A Bader charge is not an oxidation state: in a salt it's usually smaller, and in an alloy it also counts how the atoms share the space.", "Our own script averages the atoms' charges, and gives any maximum of the density on a bond between two like atoms of a non-metal or metalloid to those atoms.", "The values leave out spin–orbit coupling.", "The remaining notes are on the crystal's structure and ground state.", "The gap in r²SCAN is typically 20 to 30% too narrow, by our tests."], "values": {"mean_charges_e": {"Ba": 1.58, "Te": 2.24, "Cl": -0.84, "O": -1.33}, "charges_of_unlike_sites_e": {"Ba1": 1.55, "Ba2": 1.62, "Ba3": 1.58}, "mean_basin_volumes_Å3": {"Ba": 25.8, "Te": 21.9, "Cl": 35.0, "O": 15.5}}, "structure": {"cell": {"a": 5.845, "b": 5.847, "c": 13.54}, "sites": [["Ba", "2a", 0, 0, 0], ["Ba", "2a", 0, 0, 0.2926], ["Ba", "2b", 0.5, 0, 0.5083], ["Te", "2b", 0.5, 0, 0.8358], ["Cl", "2a", 0, 0, 0.6208], ["Cl", "2b", 0.5, 0, 0.1335], ["O", "8f", 0.2764, 0.2244, 0.8888]], "relaxed_in": "r²SCAN", "starting_structure": "a calculated one, made by putting other elements into a structure from the Materials Project or the Crystallography Open Database and relaxing it with the learned potential PET-OMat"}, "ground_state": {"method": "r²SCAN", "program": "our DFT code", "energy_above_hull_meV_per_atom": 35, "magnetic_order": "none"}, "run_times": {"this_property": ["Our DFT code, r²SCAN single point with Bader charges (10 atoms, 200 k-points): 20 s on 4 vCPUs (Intel Xeon)."]}}